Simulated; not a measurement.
{"formula": "Ag3Pd3GaO8", "space_group": "C2/m", "property": "magnetic moments under pressure", "method": {"name": "r²SCAN, from cells of slightly less and more volume with the shape and atoms relaxed, at 0 K", "program": "dft", "known_error": "In our tests of r²SCAN on three strongly magnetic metals, the net moment's fall with pressure was within 12% of the measured one in two of them, but three times too small in YFe₂, and in 29 crystals whose d ln m/d ln V was 1 or more, another meta-GGA found no magnetic order in half, and typically differed by a factor of two in the rest."}, "notes": ["The remaining notes are on the crystal's structure and ground state.", "Without a U, r²SCAN can turn an insulating oxide or halide with moments into a metal.", "r²SCAN can give a metal moments that are too large, or that the real one lacks, and can choose the wrong order."], "caution": "Some of these results are doubtful; see the notes after them.", "values": {"log_moment_slope_with_log_volume": 0.45, "hydrostatic_bulk_modulus_GPa": 118}, "structure": {"cell": {"a": 10.784, "b": 6.118, "c": 7.216, "beta": 119.88}, "sites": [["Ag", "2a", 0, 0, 0], ["Ag", "4e", 0.25, 0.25, 0], ["Pd", "2c", 0, 0, 0.5], ["Pd", "4f", 0.25, 0.25, 0.5], ["Ga", "2d", 0, 0.5, 0.5], ["O", "4i", 0.0992, 0, 0.3298], ["O", "4i", 0.3857, 0, 0.6435], ["O", "8j", 0.1296, 0.2486, 0.6682]], "relaxed_in": "r²SCAN", "starting_structure": "a calculated one from the Alexandria database"}, "ground_state": {"method": "r²SCAN", "program": "dft", "energy_above_hull_meV_per_atom": 82, "magnetic_order": "antiferromagnetic"}, "notes_on_the_results": {"notes": ["With 2% less and more volume (steps of 0.02 in ln V), and the shape and atoms relaxed, in the same magnetic order, the pressure changes by +2.45 and −2.25 GPa, which is a bulk modulus of 118 GPa. Each 1% of volume changes a by 0.36%, b by 0.41% and c by 0.30%, and the angles too.", "The integral of the spin density's size, which is 0.13 μB per atom, changes by −0.98% when squeezed and by +0.82% when stretched, so d ln m/d ln V is 0.45.", "Its elastic constants didn't settle whether the structure is mechanically stable, and these results are for it with its symmetry kept.", "The remaining notes are on the crystal's structure and ground state.", "In its magnetic order, a distortion strains the crystal by up to 1.0% and shifts atoms by up to 0.09 Å, which is averaged out in the structure that is given."]}, "run_times": {"this_property": ["r²SCAN relaxation in a fixed cell, 11 runs (30 atoms, 224 k-points, spin-polarised): from 6.4 min (6 steps) to 23 min (7 steps) on 16 vCPUs, summing to 2.5 h."]}}